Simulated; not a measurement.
{"formula": "Y5MgCu4", "space_group": "P4/mmm", "property": "surface energy and work function", "of": {"face": "(1 0 0)", "terminations": ["Cu (out of MgCu4), with 5 Y at 1.74 Å beneath it as cut", "MgCu3 (out of MgCu4), with 5 Y at 1.74 Å beneath it as cut"]}, "method": {"name": "r²SCAN on a slab", "program": "dft", "known_error": "In our r²SCAN tests, work functions were 0.2 eV too low on average and up to 0.7 (37 faces of 16 crystals), and five elements' mean surface energies within 21% of measurement; compounds' are untested."}, "notes": ["The surface stress is rough: in our test on one face of a metal, it went from 0.8 to 1.9 N/m with the mesh and the thickness.", "The cut shares one plane's atoms unevenly between the two sides, and a face that ends in a whole plane can have very different values.", "The cut breaks 25.0 Y–Cu (2.96 to 3.03 Å), 9.4 Cu–Cu (3.44 to 3.51 Å), 7.8 Y–Y (3.48 Å), 6.3 Y–Mg (3.38 Å) and 1.6 Mg–Mg (3.48 Å) bonds per nm², for the two new faces together.", "The slab's two sides differ, so its energy and stress are their means, and any pair of numbers is in the order of the terminations.", "The slab is bare and stoichiometric. A learned potential (PET-OMat) chose its cut and starting positions, from which r²SCAN relaxed it, with its middle held. A reconstruction may have been missed, and no other thickness was tried."], "values": {"mean_surface_energy_J_per_m2": 1.4, "work_function_eV": [3.54, 3.99], "mean_tensile_surface_stress_averaged_over_directions_N_per_m": 0.7, "outer_atoms_move_out_from_slab_middle_A": [{"Cu": -0.3}, {"Mg": 0.1, "Cu": -0.21}]}, "structure": {"cell": {"a": 3.478, "c": 18.374}, "sites": [["Y", "1a", 0, 0, 0], ["Y", "2g", 0, 0, 0.1879], ["Y", "2g", 0, 0, 0.3737], ["Mg", "1d", 0.5, 0.5, 0.5], ["Cu", "2h", 0.5, 0.5, 0.0935], ["Cu", "2h", 0.5, 0.5, 0.2845]], "relaxed_in": "r²SCAN", "starting_structure": "a calculated one from the Alexandria database", "slab": {"atoms": 30, "thickness_A": 10.4, "surface_cell": {"a": 3.48, "b": 18.37, "gamma": 90.0}}}, "ground_state": {"method": "r²SCAN", "program": "dft", "energy_above_hull_meV_per_atom": 22, "magnetic_order": "none"}, "notes_on_the_results": {"notes": ["Another cut of this face gives 1.38 J/m², as the mean of its two sides."]}, "run_times": {"this_property": ["The learned potential PET-OMat, first guess at the structure, which DFT may not use (10 atoms): 9 s on 4 vCPUs (AMD EPYC).", "The learned potential PET-OMat, screening and relaxations of candidate slabs, 3 runs (at most 112 atoms): from 24 s (1 face) to 4.4 min (15 faces) on 16 vCPUs (AMD EPYC), summing to 6.0 min.", "r²SCAN relaxation in a fixed cell, 5 runs (cell with vacuum): from 21 s (10 atoms, 121 k-points, 4 steps) to 7.1 min (60 atoms, 12 k-points, 7 steps) on 16 vCPUs (Intel Xeon), summing to 13 min.", "r²SCAN single point (10 atoms, 256 k-points, cell with vacuum): 47 s on 4 vCPUs (Intel Xeon).", "r²SCAN single point, 8 runs: from 9 s (10 atoms, 1,024 k-points) to 3.9 min (60 atoms, 24 k-points, cell with vacuum) on 16 vCPUs, summing to 10 min.", "Together these used 7.8 vCPU-hours.", "These runs were for 5 cuts of its faces together."]}}